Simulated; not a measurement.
{"formula": "Th2IrI2", "space_group": "C2/m", "property": "Mössbauer parameters", "of": {"nucleus": "193Ir"}, "method": {"name": "r²SCAN+rVV10", "program": "dft", "known_error": "These runs use's own PAW data, which differ from the ground state's."}, "notes": ["Spin–orbit coupling is left out, which can move the gradients at and beside Th, Ir and I. In our tests it moved some heavy elements' by next to nothing, and Bi's in Bi₂Se₃ by over half.", "Where the asymmetry is near 1, the signs and Vzz's axis say little."], "caution": "The crystal's structure or ground state is in some doubt; see the notes after the results.", "structure": {"cell": {"a": 7.196, "b": 4.213, "c": 12.083, "beta": 113.29}, "sites": [["Th", "4i", 0.2376, 0, 0.8617], ["Ir", "2a", 0, 0, 0], ["I", "4i", 0.5662, 0, 0.3469]], "relaxed_in": "r²SCAN+rVV10", "starting_structure": "a calculated one from the Alexandria database"}, "values": {"sites": {"Ir": {"isomer_shift_mm_per_s": 3.97, "quadrupole_splitting_mm_per_s": 3.45, "Vzz_1e21_V_per_m2": 19.6, "asymmetry": 0.95, "Vzz_axis": "at 18° to its shortest bond (to Th)"}}}, "ground_state": {"method": "r²SCAN+rVV10", "program": "dft", "energy_above_hull_meV_per_atom": 0, "magnetic_order": "none"}, "notes_on_the_results": {"notes": ["The parameters are for atoms at rest. Velocities are for the γ ray of 73 keV. The splitting has the sign of eQVzz, for the ground level's tabulated quadrupole moment Q of +751 mb (Stone, IAEA, INDC(NDS)-0833, 2021).", "At Ir, a coarser mesh of k-points changes the quadrupole splitting by 0.23 mm/s.", "By Löwdin's projections in the DFT code, Ir's d orbitals hold 7.95 electrons, and dxy + dx²−y² − (dxz + dyz)/2 − dz² is +0.03, with z along the axis of Vzz. These counts move charge from anions to cations, so they compare only between sites with like neighbours, and to about 0.03 electron. A positive imbalance makes Vzz more positive, but uneven p orbitals, which aren't counted, often outweigh it.", "The isomer shift is against Ir metal, from the density at the nucleus by a straight line that is fitted to the measured shifts of 7 sites. So few sites make the known error itself unsure, and five of them are complex ions, which we calculated in salts of our own choice.", "The remaining notes are on the crystal's structure and ground state.", "The crystal's relaxation moved far from the starting structure.", "The crystal's structure is within 0.1 Å of space group R-3m.", "Learned potentials relaxed some other structures of this formula and put them higher, and DFT didn't calculate them, so one may still be lower."]}, "run_times": {"this_property": ["r²SCAN+rVV10 single point with electric field gradients (5 atoms, 2,400 k-points): 2.4 min on 4 vCPUs (Intel Xeon).", "r²SCAN+rVV10 single point with electric field gradients on a coarser k-mesh as a check (5 atoms, 1,125 k-points): 46 s on 4 vCPUs (Intel Xeon).", "r²SCAN+rVV10 single point (5 atoms, 576 k-points): 7 s on 16 vCPUs (AMD EPYC).", "Together these used 14 vCPU-minutes."]}}